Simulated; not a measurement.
{"formula": "K2MnZr2Te6", "space_group": "C2/m", "property": "orbital make-up of the electronic states", "method": {"name": "r²SCAN+rVV10, with Löwdin's projections of the states", "program": "our DFT code", "known_error": "In our tests on 61 crystals, our DFT code and VASP agreed within 0.05 eV on a centre and 1 point on a share nine times in ten, but another choice of orbitals often changes a share by 10 to 60% of itself, and typically moves a centre by 0.1 eV, or by 0.3 for an early metal's d and 0.7 for a metal's p."}, "notes": ["Our DFT code projects the states on free atoms' orbitals, made orthogonal by Löwdin's method, and our own script averages over energy, so counts and shares are approximate.", "A shell's centre is the mean energy of the middle 80% of its filled states, over all its element's atoms, and its marks are the means around their 10% and 90% points. Its count includes its share of the bonds, so a formally empty shell has one too.", "Energies are from the valence-band top, and states are counted down to −12 eV, or −17 for K 3p, Zr 4d, Te 5s and Te 5p. A shell may have gaps between its marks, so its centre is a mean and needn't be a level. Weight in a distant band can pull a mark far out, and the centre too.", "The shares of the highest filled and the lowest empty state are means over any states that are degenerate with them. Those within 0.3 eV can differ, since a flatter band nearby can outweigh that state.", "The rest of the states lies in shells that aren't named, such as most elements' outer s, or in no orbital, as between the atoms. Most metals' empty p shells aren't projected on, so their neighbours' counts and shares take in part of that weight.", "These states are calculated without spin–orbit coupling, which would split Te 5p.", "The remaining notes are on the crystal's structure and ground state.", "Without a U, the gap in r²SCAN+rVV10 of a compound with moments on an open d shell can be several times too narrow.", "With spin–orbit coupling a gap in r²SCAN+rVV10 is usually too narrow, so it needn't be nearer the real one than the gap without.", "r²SCAN+rVV10 can choose the wrong magnetic order, or give one to a crystal that really has none."], "caution": "The crystal's structure or ground state is in some doubt; see the notes after the results.", "values": {"filled_shells": {"K 3p": {"electrons_per_atom": 6.0, "centre_eV": -14.43, "lower_mark_eV": -14.5, "upper_mark_eV": -14.4}, "Mn 3d": {"electrons_per_atom": 5.4, "centre_eV": -3.21, "lower_mark_eV": -3.9, "upper_mark_eV": -1.4}, "Zr 4d": {"electrons_per_atom": 2.7, "centre_eV": null, "lower_mark_eV": null, "upper_mark_eV": -1.2}, "Te 5s": {"electrons_per_atom": 1.8, "centre_eV": -10.79, "lower_mark_eV": -11.3, "upper_mark_eV": -9.4}, "Te 5p": {"electrons_per_atom": 4.7, "centre_eV": -2.37, "lower_mark_eV": -3.9, "upper_mark_eV": -0.8}}, "shares_within_0.3_eV_of_the_valence_band_top_percent": {"Te 5p": 78, "Mn 3d": 11, "Zr 4d": 8, "Te 5s": 1, "the rest": 2}, "shares_within_0.3_eV_of_the_conduction_band_bottom_percent": {"Zr 4d": 71, "Te 5p": 13, "Mn 3d": 5, "Te 5s": 1, "the rest": 10}, "shares_of_the_highest_filled_state_percent": {"Te 5p": 98, "the rest": 2}, "shares_of_the_lowest_empty_state_percent": {"Zr 4d": 69, "Te 5p": 14, "Mn 3d": 6, "Te 5s": 1, "the rest": 11}}, "structure": {"cell": {"a": 7.206, "b": 12.488, "c": 8.61, "beta": 106.3}, "sites": [["K", "4g", 0, 0.1664, 0], ["Mn", "2c", 0, 0, 0.5], ["Zr", "4h", 0, 0.332, 0.5], ["Te", "4i", 0.2706, 0, 0.2998], ["Te", "8j", 0.2351, 0.165, 0.7005]], "relaxed_in": "r²SCAN+rVV10", "starting_structure": "a calculated one from the Alexandria database"}, "ground_state": {"method": "r²SCAN+rVV10", "program": "our DFT code", "energy_above_hull_meV_per_atom": 26, "magnetic_order": "antiferromagnetic"}, "notes_on_the_results": {"notes": ["Part of Zr 4d lies far down, among the s bands, which pull its lower mark down to −7.4 eV, and can pull its centre too, which comes out at −2.76 eV, so neither is given as a value.", "The highest energy at which K 3p holds most of the states is −14.37 eV, and the next band begins 2.50 eV above that.", "The remaining notes are on the crystal's structure and ground state.", "The ground state's band edges weren't searched for again with spin–orbit coupling, so its gap with that may be too wide."]}, "run_times": {"this_property": ["Our DFT code, r²SCAN+rVV10 single point with density of states (22 atoms, 60 k-points, 280-point k-mesh for the density of states, spin-polarised): 5.4 min on 16 vCPUs (Intel Xeon)."]}}